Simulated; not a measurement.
{"formula": "RhSi4As4", "space_group": "P1", "property": "plasma frequency and Fermi velocity", "method": {"name": "r²SCAN", "program": "The DFT code and BoltzTraP2 26.3.1", "known_error": "In our tests on 28 metals, its plasma frequencies missed the measured ones by 13% in the median and were mostly too high, most of all in the magnets Fe and FeSn, at 1.7 and 2.6 times the measured."}, "notes": ["BoltzTraP2 interpolated the bands from 652 irreducible k-points. The sums over the Fermi surface are at 300 K, without spin–orbit coupling. The plasma frequency is Drude's, unscreened. All electrons are taken to have one mean free path λ, which isn't calculated. Correlations that make electrons heavier are left out."], "structure": {"cell": {"a": 5.179, "b": 5.954, "c": 6.437, "alpha": 84.53, "beta": 68, "gamma": 70.01}, "sites": [["Rh", "1a", 0, 0, 0], ["Si", "1a", 0.2381, 0.3696, 0.4386], ["Si", "1a", 0.3464, 0.6197, 0.8939], ["Si", "1a", 0.6851, 0.7969, 0.2265], ["Si", "1a", 0.8517, 0.9895, 0.703], ["As", "1a", 0.1679, 0.0396, 0.3261], ["As", "1a", 0.3431, 0.2497, 0.7696], ["As", "1a", 0.6282, 0.4359, 0.1271], ["As", "1a", 0.7651, 0.6693, 0.575]], "relaxed_in": "r²SCAN", "starting_structure": "a calculated one from the Open Quantum Materials Database"}, "values": {"plasma_frequency_eV": 3.05, "rms_fermi_velocity_1e5_m_per_s": 4.65, "resistivity_times_mean_free_path_1e-16_ohm_m2": 26.7, "lowest_plasma_frequency_eV": 2.63, "highest_plasma_frequency_eV": 3.34, "resistivity_times_mean_free_path_along_best_axis_1e-16_ohm_m2": 23.0, "resistivity_times_mean_free_path_along_worst_axis_1e-16_ohm_m2": 33.4}, "ground_state": {"method": "r²SCAN", "program": "dft", "energy_above_hull_meV_per_atom": 77, "magnetic_order": "none"}, "notes_on_the_results": {"notes": ["The plasma frequency is 3.34 eV at 21° from [1−1−1], 3.14 along [101] and 2.63 at 6° from [11−1], with a root mean square of 3.05. On their own k-mesh, these sums have 0.32 states per eV and atom at the Fermi level.", "The resistivity times λ is 23.0 × 10⁻¹⁶ Ω m² at 21° from [1−1−1], 25.6 at 3° from [101] and 33.4 at 7° from [11−1], with a harmonic mean of 26.7."]}, "run_times": {"this_property": ["r²SCAN single point with band energies, 3 runs (9 atoms, 280 k-points): from 22 s (bands at 244 k-points) to 58 s (bands at 652 k-points) on 16 vCPUs (AMD EPYC), summing to 1.7 min.", "BoltzTraP2, band interpolation and Boltzmann transport, 2 runs (9 atoms, 3 bands): 3 s (244 irreducible k-points) and 4 s (652 irreducible k-points) on 4 vCPUs (AMD EPYC).", "Together these used 28 vCPU-minutes."]}}